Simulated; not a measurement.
{"formula": "Rb2Pu(BO3)2", "space_group": "R-3m", "property": "electric field gradients and quadrupole couplings", "method": {"name": "r²SCAN+U (U = 1 eV on Pu)", "program": "dft", "known_error": "In our tests on 74 crystals, none a known magnet or with a U, 83 quadrupole couplings lay typically 10% from the measured ones, but small ones can be far off, and in four salts with nearly degenerate d orbitals Fe's Mössbauer splittings were mostly 1.6 to 3 times too large."}, "notes": ["The gradients are for atoms at rest. Vzz is the tensor's principal value of largest size. A coupling is the size of eQVzz/h, for the isotope's tabulated quadrupole moment Q (Stone, IAEA, INDC(NDS)-0833, 2021).", "Spin–orbit coupling is left out, which can move the gradients at and beside Pu. In our tests it moved some heavy elements' by next to nothing, and Bi's in Bi₂Se₃ by over half.", "The remaining notes are on the crystal's structure and ground state.", "r²SCAN+U can choose the wrong magnetic order, or give one to a crystal that really has none."], "caution": "The crystal's structure or ground state is in some doubt; see the notes after the results.", "values": {"sites": {"Rb": {"Vzz_1e21_V_per_m2": 4.09, "asymmetry": 0.02, "isotope": "87Rb", "quadrupole_coupling_size_MHz": 13.2, "highest_NQR_line_MHz": 6.6}, "Pu": {"Vzz_1e21_V_per_m2": null}, "B": {"Vzz_1e21_V_per_m2": 2.67, "asymmetry": 0.01, "Vzz_axis": "along c", "isotope": "11B", "quadrupole_coupling_size_MHz": 2.62, "highest_NQR_line_MHz": 1.31}, "O": {"Vzz_1e21_V_per_m2": -6.72, "asymmetry": 0.64, "isotope": "17O", "quadrupole_coupling_size_MHz": 4.16, "highest_NQR_line_MHz": 1.17}}}, "structure": {"cell": {"a": 5.525, "c": 18.713}, "sites": [["Rb", "6c", 0, 0, 0.2094], ["Pu", "3a", 0, 0, 0], ["B", "6c", 0, 0, 0.403], ["O", "18h", 0.1442, 0.8558, 0.5963]], "relaxed_in": "r²SCAN+U (U = 1 eV on Pu)", "starting_structure": "a calculated one from the Alexandria database"}, "ground_state": {"method": "r²SCAN+U", "program": "dft", "energy_above_hull_meV_per_atom": 26, "magnetic_order": "ferromagnetic", "kind_of_order_is_decided_in_this_method": false}, "notes_on_the_results": {"notes": ["In 10²¹ V/m², Vzz comes out as −17.9 (asymmetry 0.71) at Pu. That isn't given as a value, since the f shell may be partly filled, and this calculation can't be relied on for which of its orbitals are filled.", "By Löwdin's projections, B's p orbital along the axis of Vzz holds 0.54 electrons, and the two across it 0.64 each on average. These counts move charge from anions to cations, so they compare only between sites with like neighbours, and to about 0.03 electron. In our tests an imbalance of under 0.2 electron followed the gradient poorly.", "The gradients are those of the magnetic state, whose order, uneven filling of the orbitals or slight distortion can give a site a gradient or an asymmetry that the structure's symmetry forbids. Where it makes a site's atoms differ, the largest is given. Vzz runs from −6.72 to −5.84 at O. An NQR line leaves out the hyperfine field of that order, which would split it.", "The remaining notes are on the crystal's structure and ground state.", "The ground state's moments on plutonium are the spins alone, without the orbital moments that spin–orbit coupling brings. The real moments on plutonium, and their order, may be quite different, or they may vanish.", "The magnetic order is undecided, since the lowest states are too close to rank with confidence.", "An order of the f orbitals strains the crystal by up to 0.3% and shifts atoms by up to 0.02 Å, which is averaged out in the structure that is given.", "The electrons with a U may settle in several states, and this is the lowest that a search found in this cell."]}, "run_times": {"this_property": ["r²SCAN+U single point with electric field gradients (11 atoms, 320 k-points, spin-polarised): 36 s on 16 vCPUs (Intel Xeon).", "r²SCAN+U single point (11 atoms, 320 k-points, spin-polarised): 33 s on 16 vCPUs (Intel Xeon).", "Together these used 18 vCPU-minutes."]}}